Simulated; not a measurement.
{"formula": "Mg3Pt2Sn", "space_group": "Pmc2_1", "property": "optical response and colour of a metal", "method": {"name": "r²SCAN", "program": "dft", "known_error": "In our tests on 21 metals, its reflectance near 633 nm missed the measured one by 4 percentage points in the median, but by 19 to 28 in copper, TiN and AuAl₂, and in an earlier test by 38 in VN."}, "notes": ["The spectrum is that of independent particles, without local fields or spin–orbit coupling. The free electrons' damping isn't calculated, but taken as 0.1 eV. The transitions between bands are smeared by 0.1 eV, and their lifetimes, which would smooth peaks and dips, are left out.", "A reflectance is a flat surface's at normal incidence, and the colour is that of its mirror reflection in daylight. They and ε are means over polarisations. The film is free-standing and has that mean ε, and the sunlight is AM1.5G. The sphere is far smaller than the wavelength, and a value for a range is a mean over photon energy.", "The lowest plasmon is taken as the first energy at which ε₁ rises through zero with an ε₂ under 2, or under 5 if that zero is sharp. The strongest peak of energy loss can lie far higher. Over 8 eV ε₁ often grazes zero, so the plasmon can be many eV wide, and another zero could have counted. Its energy hasn't been tested against measurement."], "structure": {"cell": {"a": 4.115, "b": 8.379, "c": 6.408}, "sites": [["Mg", "2a", 0, 0.0699, 0], ["Mg", "2a", 0, 0.2956, 0.4], ["Mg", "2b", 0.5, 0.1963, 0.6967], ["Pt", "2a", 0, 0.3956, 0.7933], ["Pt", "2b", 0.5, 0.1122, 0.2896], ["Sn", "2b", 0.5, 0.408, 0.0899]], "relaxed_in": "r²SCAN", "starting_structure": "a calculated one from the Alexandria database"}, "values": {"unscreened_plasma_energy_of_free_electrons_eV": 4.78, "least_unscreened_plasma_energy_over_polarisations_eV": 4.02, "polarisation_of_plasmon_and_onset": "along a", "lowest_plasmon_eV": 15.24, "interband_onset_eV": null, "reflectance_percent": {"450 nm": 59, "550 nm": 69, "633 nm": 74, "650 nm": 74}, "permittivity_at_633_nm": {"ε1": -17, "ε2": 16}, "interband_ε2": {"0.5 eV": 95, "0.75 eV": 71, "1 eV": 54, "1.25 eV": 38, "1.5 eV": 31, "2 eV": 15, "3 eV": 7.9, "5 eV": 5.7}, "plasmonic_quality_−ε1/ε2_at_633_nm": 1.0, "colour_CIELAB": {"L*": 87, "a*": 0, "b*": 8, "C*": 8}, "sunlight_absorbed_by_an_opaque_piece_percent": 29, "daylight_through_a_10_nm_film_percent": 28, "width_of_hyperbolic_range_eV": 0.0, "absorption_of_a_small_sphere_in_water_um2_per_um3": {"400 to 700 nm": 21, "700 to 1350 nm": 3.3}, "mean_interband_ε2_from_800_to_2500_nm": 54}, "ground_state": {"method": "r²SCAN", "program": "dft", "energy_above_hull_meV_per_atom": 78, "magnetic_order": "none"}, "notes_on_the_results": {"notes": ["The free electrons' plasma energy is 4.78 eV (5.6 along a, 4.0 along b and 4.6 along c). The plasmon is given for light polarised along a, where the crystal conducts best. With the transitions between bands, the lowest plasmon lies at 15.24 eV, where that polarisation's ε₁ rises through zero and ε₂, with the free electrons' part, is 0.91.", "For light polarised along a, the ε₂ of the transitions between bands is already over 1 at 0.3 eV, the lowest energy that is looked at, so no onset is given. A clear window, in which it stays under 1 just above the plasmon, is looked for only where the plasmon lies under 5 eV.", "At 633 nm, depending on the polarisation, it reflects 77% along a, 72% along b and 73% along c, a contrast of 5 points.", "The absorption of a small sphere of it in water has no strong, clear peak between 0.5 and 5 eV, but rises to 93 μm² per μm³ by 5 eV. The sphere's plasmon needs ε₁ near −3.5 and a small ε₂."]}, "run_times": {"this_property": ["r²SCAN single point with independent-particle optics (12 atoms, 280 k-points, 140-point k-mesh for the optics, 167 bands, k·p interpolation between the k-points): 2.2 min on 4 vCPUs (AMD EPYC)."]}}